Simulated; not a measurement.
{"formula": "Cu9Ti2O6(B2O5)2(BO3)2", "space_group": "P-1", "property": "relaxed structure and formation energy", "method": {"name": "r²SCAN", "program": "dft", "known_error": "On oxides and halides in our tests, it missed measured formation enthalpies by 0.07 eV per atom and volumes by 1% on average. Its competing phases and elements may have used any of our builds. Put on one zero, their energies agreed within 0.13 meV per atom in nine of ten, but about one magnetic run in fifty ended in another state."}, "notes": ["The hull is built from a list of measured and predicted phases of these elements, in the same method. Most of those were relaxed by a learned potential and then loosely by DFT, which in a few left the potential's cell as it was.", "In our tests the cohesive energies of 22 transition metals missed by 0.4 eV per atom on average, and a compound carries its elements' errors in proportion.", "A label such as Cu1 counts that element's sites, in the structure's order.", "Our list of phases has no other structure of this formula, so none was compared.", "Its gap is called direct or indirect in the zone of the magnetic cell, which is twice as large as the crystal's primitive cell and folds its bands.", "r²SCAN can choose the wrong magnetic order, or give one to a crystal that really has none."], "caution": "Some of these results are doubtful; see the notes after them.", "values": {"formation_energy_eV_per_atom": -1.832, "energy_above_hull_meV_per_atom": 44, "cohesive_energy_eV_per_atom": 5.53, "band_gap_eV": 1.28, "gap_is_direct": true, "least_direct_gap_eV": 1.28, "density_g_per_cm3": 4.19, "volume_Å3_per_atom": 11.02, "magnetic_order": "antiferromagnetic", "kind_of_order_is_decided_in_this_method": true, "net_moment_μB_per_formula_unit": 0.0, "dimensions_of_bonding": 3, "is_polar": false, "nearest_neighbours_Å": {"B–O": 1.34, "Ti–O": 1.84, "Cu–O": 1.86}, "neighbours": {"Cu1 and Cu4": "4 O at 1.88 to 2.07 Å [CuO₄, with angles of 77 to 171°; more O from 2.78 Å]", "Cu2": "5 O (4 at 1.94 to 2.04 and 1 at 2.29 Å) and 1 Cu at 2.89 Å", "Cu3 and Cu8": "5 O (4 at 1.86 to 2.18 and 1 at 2.60 to 2.62 Å) [1 more O at 2.89 to 2.97 Å]", "Cu5, Cu7 and Cu9": "4 O at 1.88 to 2.00 Å [CuO₄ square, angles 71 to 107°]", "Cu6": "4 O (1 at 1.93, 2 at 1.94 and 1 at 1.97 Å), 1 Ti at 2.78 Å and 1 Cu at 2.89 Å [CuO₄, with angles of 78 to 172°]", "Ti1 and Ti2": "6 O at 1.84 to 2.27 Å [TiO₆ octahedron, uneven bonds, angles 75 to 109°]", "B1, B2, B3, B4, B5 and B6": "3 O at 1.34 to 1.41 Å", "O1, O2, O3, O8, O10, O11, O12, O13, O14, O20 and O21": "1 B at 1.34 to 1.38 Å and 2 Cu at 1.88 to 2.07 Å", "O4": "1 B at 1.35 Å, 1 Ti at 1.90 Å (B–O–Ti 132°) and 1 Cu at 2.29 Å", "O5 and O19": "1 Ti at 1.84 to 1.86 Å and 2 Cu at 1.89 to 1.95 Å", "O6": "2 B at 1.37 and 1.38 Å (133° apart)", "O7": "3 Ti (1 at 1.91, 1 at 1.96 and 1 at 2.27 Å) and 1 Cu at 2.04 Å", "O9": "3 Cu (1 at 1.92, 1 at 1.94 and 1 at 1.98 Å) and 1 Ti at 2.06 Å", "O15": "1 Ti at 1.90 Å and 3 Cu (1 at 1.94, 1 at 1.96 and 1 at 2.60 Å)", "O16": "3 Ti (1 at 1.87, 1 at 1.88 and 1 at 2.13 Å, the nearest two 147° apart)", "O17": "1 B at 1.36 Å, 1 Cu at 1.95 Å and 1 Ti at 2.09 Å", "O18": "1 B at 1.39 Å and 3 Cu (1 at 1.86, 1 at 1.95 and 1 at 2.62 Å)", "O22": "2 B at 1.40 and 1.41 Å (132° apart) and 1 Cu at 2.18 Å"}, "shortest_distances_of_other_pairs_Å": {"Cu–B": 2.37, "Ti–Ti": 3.17}, "lowest_mixture_of_other_formulas": [{"formula": "CuB2O4", "space_group": "I-42d", "share_of_atoms": 0.538, "formation_energy_eV_per_atom": -2.092, "structure_is_from": "the Materials Project"}, {"formula": "CuO", "space_group": "C2/c", "share_of_atoms": 0.308, "formation_energy_eV_per_atom": -0.771, "structure_is_from": "the Materials Project"}, {"formula": "TiO2", "space_group": "I4_1/amd", "share_of_atoms": 0.154, "formation_energy_eV_per_atom": -3.326, "structure_is_from": "the Materials Project"}], "energy_above_that_mixture_meV_per_atom": 44}, "measured": ["Measured at an unlisted temperature: a = 7.246 Å, b = 10.637 Å, c = 11.436 Å, α = 104.53°, β = 96.25° and γ = 90.36° (Schaefer and Bluhm, Zeitschrift für anorganische und allgemeine Chemie, 1994; COD 1511597). The relaxed volume is 1.4% larger. In the measured cell, the relaxed fractional coordinates put every atom within 0.14 Å of its measured place.", "Measured: volume 10.87 Å³/atom (diffraction)."], "structure": {"cell": {"a": 7.304, "b": 10.648, "c": 11.489, "alpha": 103.82, "beta": 97.05, "gamma": 91.32}, "sites": [["Cu", "2i", 0.0514, 0.2891, 0.309], ["Cu", "2i", 0.0787, 0.2634, 0.8704], ["Cu", "2i", 0.133, 0.9965, 0.3884], ["Cu", "2i", 0.1894, 0.8563, 0.9806], ["Cu", "2i", 0.2395, 0.5031, 0.5136], ["Cu", "2i", 0.33, 0.1314, 0.0084], ["Cu", "2i", 0.3841, 0.0005, 0.6117], ["Cu", "2i", 0.3737, 0.7337, 0.2068], ["Cu", "2i", 0.4307, 0.7172, 0.7111], ["Ti", "2i", 0.1184, 0.5868, 0.9296], ["Ti", "2i", 0.3861, 0.3982, 0.0475], ["B", "2i", 0.0385, 0.5739, 0.3132], ["B", "2i", 0.061, 0.9938, 0.7916], ["B", "2i", 0.1865, 0.76, 0.48], ["B", "2i", 0.3256, 0.2443, 0.5349], ["B", "2i", 0.4262, 0.0053, 0.2074], ["B", "2i", 0.4898, 0.4354, 0.6984], ["O", "2i", 0.0509, 0.1076, 0.2825], ["O", "2i", 0.0463, 0.1028, 0.7464], ["O", "2i", 0.0731, 0.4755, 0.3687], ["O", "2i", 0.0701, 0.4433, 0.7934], ["O", "2i", 0.0958, 0.7125, 0.8442], ["O", "2i", 0.108, 0.6985, 0.3647], ["O", "2i", 0.1196, 0.4171, 0.0175], ["O", "2i", 0.1663, 0.9925, 0.8969], ["O", "2i", 0.1729, 0.7363, 0.0826], ["O", "2i", 0.1949, 0.8916, 0.5041], ["O", "2i", 0.2316, 0.3167, 0.4678], ["O", "2i", 0.2489, 0.6907, 0.5612], ["O", "2i", 0.3142, 0.1131, 0.5065], ["O", "2i", 0.3433, 0.9957, 0.094], ["O", "2i", 0.3456, 0.2552, 0.9104], ["O", "2i", 0.3676, 0.5518, 0.958], ["O", "2i", 0.3847, 0.5496, 0.2011], ["O", "2i", 0.4096, 0.9115, 0.2716], ["O", "2i", 0.4211, 0.278, 0.1407], ["O", "2i", 0.4141, 0.5313, 0.6549], ["O", "2i", 0.4526, 0.8963, 0.7247], ["O", "2i", 0.447, 0.3045, 0.6402]], "relaxed_in": "r²SCAN", "before_relaxation": {"source": "a measured one from the Crystallography Open Database", "space_group": "P-1", "cell": {"a": 7.246, "b": 10.637, "c": 11.436, "alpha": 104.53, "beta": 96.25, "gamma": 90.36}, "sites": [["Cu", "2i", 0.0582, 0.2888, 0.3072], ["Cu", "2i", 0.0863, 0.265, 0.8602], ["Cu", "2i", 0.1331, 0.9972, 0.3888], ["Cu", "2i", 0.1803, 0.8612, 0.9831], ["Cu", "2i", 0.2409, 0.5029, 0.5114], ["Cu", "2i", 0.3384, 0.1286, 0.0069], ["Cu", "2i", 0.3776, 0.0016, 0.6131], ["Cu", "2i", 0.3778, 0.7353, 0.2036], ["Cu", "2i", 0.4262, 0.7171, 0.7101], ["Ti", "2i", 0.1178, 0.5895, 0.9323], ["Ti", "2i", 0.3867, 0.3981, 0.0488], ["B", "2i", 0.034, 0.573, 0.314], ["B", "2i", 0.057, 0.993, 0.792], ["B", "2i", 0.177, 0.762, 0.482], ["B", "2i", 0.329, 0.241, 0.53], ["B", "2i", 0.432, 0.006, 0.207], ["B", "2i", 0.491, 0.435, 0.696], ["O", "2i", 0.0576, 0.1066, 0.2784], ["O", "2i", 0.0594, 0.0983, 0.7398], ["O", "2i", 0.0704, 0.4758, 0.3683], ["O", "2i", 0.0759, 0.4426, 0.7925], ["O", "2i", 0.0945, 0.7123, 0.8454], ["O", "2i", 0.0995, 0.7002, 0.3665], ["O", "2i", 0.1223, 0.4204, 0.0187], ["O", "2i", 0.1528, 0.9992, 0.9031], ["O", "2i", 0.167, 0.7387, 0.0833], ["O", "2i", 0.1853, 0.894, 0.5065], ["O", "2i", 0.2412, 0.3158, 0.4624], ["O", "2i", 0.242, 0.6915, 0.5626], ["O", "2i", 0.3191, 0.1111, 0.5033], ["O", "2i", 0.3557, 0.9926, 0.0907], ["O", "2i", 0.3575, 0.2555, 0.9085], ["O", "2i", 0.3685, 0.5515, 0.9572], ["O", "2i", 0.3853, 0.5519, 0.2027], ["O", "2i", 0.4074, 0.9153, 0.2732], ["O", "2i", 0.4199, 0.2784, 0.1422], ["O", "2i", 0.423, 0.5299, 0.649], ["O", "2i", 0.4434, 0.8974, 0.7278], ["O", "2i", 0.4468, 0.3018, 0.6384]]}}, "notes_on_the_results": {"notes": ["DFT reaches this structure both by itself and after a learned potential has taken the relaxation's first steps. No distortion of lower symmetry was looked for, except any that an order of spins or orbitals brings, so the crystal may be unstable against one.", "Through its 4 to 5 O, each Cu shares edges with 0 to 2 Cu, 0 to 3 Ti and 0 to 1 B, and corners with 0 to 6 Cu (Cu–O–Cu 96 to 142°), 0 to 3 Ti and 2 to 4 B. Through its 6 O, Ti1 shares edges with 3 Cu and 2 Ti, and corners with 2 Cu, 2 Ti (Ti–O–Ti 147 to 149°) and 1 B. Through its 6 O, Ti2 shares edges with 2 Cu and 2 Ti, and corners with 3 Cu, 2 Ti (Ti–O–Ti 147 to 149°) and 1 B. Through its 3 O, each B shares an edge with 0 to 1 Cu, and corners with 2 to 5 Cu, 0 to 1 Ti and 0 to 1 B (B–O–B 132 to 133°).", "The formation energy is relative to fcc Cu, ω-Ti (lower in r²SCAN than its usual form), α-rhombohedral B and O₂ molecules.", "The TiO₂ in the mixture lies 14 meV per atom below its usual form, which is in space group P4_2/mnm (COD 9001681).", "The relaxed crystal is itself among the listed phases, one from the Materials Project, and the Materials Project or the COD lists a sample in its space group.", "Without a U, the gap in r²SCAN of a compound with moments on an open d shell can be several times too narrow."]}, "run_times": {"relaxation_and_ground_state": ["The learned potential PET-MAD, first guess at the structure, which DFT may not use (78 atoms): 37 s on 4 vCPUs (AMD EPYC).", "r²SCAN single point, 65 runs: from 27 s (78 atoms, 24 k-points, light settings) to 3.6 min (156 atoms, 3×3×3 k-mesh, spin-polarised) on 16 vCPUs (AMD EPYC), summing to 93 min.", "r²SCAN relaxation, 4 runs (spin-polarised): from 69 s (78 atoms, 12 k-points, 6 steps) to 2.6 min (156 atoms, 8 k-points, 7 steps) on 16 vCPUs (AMD EPYC), summing to 7.0 min.", "r²SCAN single point with band energies, 2 runs (156 atoms, 3×3×3 k-mesh, spin-polarised): 7.0 min (bands at 54 k-points) and 7.8 min (bands at 30 k-points) on 16 vCPUs (AMD EPYC).", "Together these used 31 vCPU-hours."]}}